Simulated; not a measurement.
{"formula": "TiS2", "space_group": "I4/m", "property": "relaxed structure and formation energy", "method": {"name": "r²SCAN", "program": "dft", "known_error": "On compounds other than oxides and halides in our tests, it missed measured formation enthalpies by 0.06 eV per atom and volumes by 1.6% on average. Its competing phases and elements may have used any of our builds. Put on one zero, their energies agreed within 0.13 meV per atom in nine of ten, but about one magnetic run in fifty ended in another state."}, "notes": ["A learned potential took the relaxation's first steps, and DFT finished it. No distortion of lower symmetry was looked for, except any that an order of spins or orbitals brings, so the crystal may be unstable against one.", "The hull is built from a list of measured and predicted phases of these elements, in the same method. Most of those were relaxed by a learned potential and then loosely by DFT, which in a few left the potential's cell as it was.", "In our tests the cohesive energies of 22 transition metals missed by 0.4 eV per atom on average, and a compound carries its elements' errors in proportion.", "A label such as S1 counts that element's sites, in the structure's order.", "The formation energy is relative to ω-Ti (lower in r²SCAN than its usual form) and orthorhombic S₈."], "caution": "Some of these results are doubtful; see the notes after them.", "structure": {"cell": {"a": 12.573, "c": 3.424}, "sites": [["Ti", "8h", 0.166, 0.3316, 0], ["S", "8h", 0.0385, 0.666, 0], ["S", "8h", 0.3043, 0.6472, 0]], "relaxed_in": "r²SCAN", "before_relaxation": {"source": "a calculated one from the Open Quantum Materials Database", "space_group": "I4/m", "cell": {"a": 12.539, "c": 3.396}, "sites": [["Ti", "8h", 0.1669, 0.3308, 0], ["S", "8h", 0.0376, 0.6661, 0], ["S", "8h", 0.3063, 0.6451, 0]]}}, "values": {"formation_energy_eV_per_atom": -1.443, "energy_above_hull_meV_per_atom": 55, "cohesive_energy_eV_per_atom": 4.97, "band_gap_eV": 0.52, "gap_is_direct": false, "least_direct_gap_eV": 0.62, "density_g_per_cm3": 2.75, "volume_Å3_per_atom": 22.55, "magnetic_order": "none", "dimensions_of_bonding": 3, "is_polar": false, "nearest_neighbours_Å": {"Ti–S": 2.37}, "neighbours": {"Ti": "6 S (3 at 2.37, 2 at 2.43 and 1 at 2.57 Å) [TiS₆ octahedron, angles 85 to 96°]", "S1": "3 Ti (2 at 2.37 and 1 at 2.57 Å)", "S2": "3 Ti (1 at 2.37 and 2 at 2.43 Å)"}, "shortest_distances_of_other_pairs_Å": {"Ti–Ti": 3.41}, "lowest_mixture_of_other_formulas": [{"formula": "Ti13S24", "space_group": "P-1", "share_of_atoms": 0.822, "formation_energy_eV_per_atom": -1.537, "structure_is_from": "the Materials Project"}, {"formula": "TiS3", "space_group": "P2_1/m", "share_of_atoms": 0.178, "formation_energy_eV_per_atom": -1.132, "structure_is_from": "the Materials Project"}], "energy_above_that_mixture_meV_per_atom": 22}, "measured": ["Measured on TiS2 (1T, P-3m1): band gap 0.17 eV.", "Measured on TiS2 (CdI2 type, P-3m1): band gap 0.3 eV (single crystal).", "Measured on TiS2 (CdI2 type, P-3m1): cohesive energy 326.2 kcal/mol.", "Measured on TiS2 (P-3m1): cohesive energy 4.94 eV per atom (heats of formation).", "Measured on TiS2 (CdI2 type, P-3m1): cohesive energy 326.2 kcal/mol, or 4.715 eV per atom.", "Measured on TiS2 (CdI2 type, P-3m1): density 3.242 g/cm³ (single crystal, measured density).", "Measured on TiS2 (P-3m1): density 3.22 g/cm³ (293 K).", "Measured on TiS2 (P-3m1): density 3.21 g/cm³ (polycrystal).", "Measured on TiS2 (A (low-temperature solid), P-3m1): formation enthalpy -407.1 kJ/mol, or -1.4064 eV/atom (298 K).", "Measured on TiS2 (P-3m1): formation enthalpy -400.8 kJ/mol (298.15 K).", "Measured on TiS2 (P-3m1): formation enthalpy -400.8 kJ/mol, or -1.385 eV/atom (298.15 K).", "Measured on TiS2 (C6 (CdI2 type), P-3m1): optical gap 0.7 eV (298 K, near-stoichiometric, slightly Ti-rich).", "Measured on TiS2 (C2/m): volume 39.12 Å³/atom (diffraction)."], "notes_on_the_results": {"notes": ["With a gap as narrow as this crystal's, r²SCAN can put the wrong valley lowest, as it does in Ge.", "In a separate calculation of its elastic constants at 0 K, a strain lowered the structure's energy, so it came out mechanically unstable. These values are for it undistorted.", "Through its 6 S, Ti shares edges with 4 Ti, and corners with 4 Ti (Ti–S–Ti 134°).", "The crystal lies 55 meV per atom above another structure of this formula, one from the Materials Project in space group P-3m1. That structure has a formation energy of −1.498 eV per atom and 20.2 Å³ per atom, and is listed with 3 atoms in its primitive cell. On its own mesh of k-points, that structure's gap is 0.3 eV in r²SCAN (a full calculation, which looks between those k-points, may find it up to 1 eV narrower, or closed).", "No lower state came from starting with parallel or opposed spins.", "The band gap is indirect, from Γ to a point near k = (0.18, 0.68, 0). The least direct gap lies at a point near k = (0.23, 0.51, 0). Here k is in the reciprocal axes of the conventional cell.", "At its size, the gap in r²SCAN is typically 20 to 40% too narrow, by our tests, and can be under half the real one."]}, "run_times": {"relaxation_and_ground_state": ["The learned potential PET-MAD, first guess at the structure, which DFT may not use (12 atoms): 10 s on 4 vCPUs (AMD EPYC).", "r²SCAN single point, 5 runs (12 atoms): from 4 s (40 k-points, light settings) to 16 s (40 k-points, spin-polarised, light settings) on 4 vCPUs (AMD EPYC), summing to 52 s.", "r²SCAN relaxation (12 atoms, 81 k-points, 6 steps): 7 s on 16 vCPUs (AMD EPYC).", "r²SCAN single point with band energies (12 atoms, 81 k-points, bands at 115 k-points): 7 s on 16 vCPUs (AMD EPYC).", "r²SCAN single point with band energies, 2 runs (12 atoms, 81 k-points): 6 s (bands at 10 k-points) and 7 s (bands at 14 k-points) on 4 vCPUs (AMD EPYC).", "Together these used 8.7 vCPU-minutes."]}}